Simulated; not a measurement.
{"material": "amorphous Ca₀.₅Ti₀.₅O₁.₀₉N₀.₂₇ on 4H-SiC", "family": "amorphous insulators on GaN and silicon carbide", "design": {"channel": "4H-SiC", "host": "Ti", "guest": "Ca", "share": 0.5, "nitrogen": 0.2}, "what": "one periodic stack of amorphous Ca₀.₅Ti₀.₅O₁.₀₉N₀.₂₇ and 4H-SiC(0001), with two interfaces", "formula": "Ca22Ti22C120H24N14O57Si120", "method": "Quenched from the melt with the learned potential PET-MAD, and partly relaxed in r²SCAN with the channel's inner planes held. The barriers use this stack's line-up, HSE06 edges for the channel, and dielectric-dependent PBE0 edges for the vibrating glass. The channel is two mirrored halves, whose backs are capped with hydrogen and face each other across a gap.", "check_against_measurements": {"summary": "Barriers for holes were compared with 18 photoemission values from three groups, mostly of simple oxides on GaN. A change of insulator within one group's values was 0.63 eV off, against 1.03 eV for predicting no change, but among the metal oxides alone it was hardly better than predicting no change. Barriers for electrons failed the same check (1.6 eV off, no better than no change), and oxynitrides, the interface's own dipole and the other properties are unchecked.", "properties": {"barrier for holes": {"bar": "missed, with an error in a change of 0.63 eV, where 0.5 was allowed and predicting no change gives 1.03", "least_change_taken_as_resolved": "0.65 eV"}}, "failed": {"barrier for electrons": "an error in a change of 1.63 eV, against a bar of 0.50 and 1.60 for predicting no change"}}, "known_limit": "Against 12 measured cases on GaN and SiC, ten of this method's conduction edges were within about 0.8 eV, as often high as low. MgO's was about 3 eV too low, and that of an oxide of Al and Ti 1.5 eV too high. So a change in the barrier for electrons between insulators was no better than predicting none.", "caveats": ["By our own rule, a cell is partly crystallised if its cations' strongest Bragg peak is over half a perfect crystal's. Glassy ones have 0.15 to 0.4 of it, and some lie between.", "The hybrid's gaps of these glasses can miss those of real films by about 2 eV either way. Silica's is 9.9 eV against a measured 8.9 (Afanas'ev and Stesmans, 2000), and MgO's barriers on GaN are 2.3 eV for holes and 0.1 for electrons, against a measured 1.2 and 2.8 (Supardan and colleagues, 2019)."], "quench_ps": 13.8, "partly_crystallised": false, "strongest_bragg_peak_of_the_cations": 0.208, "barriers_ev": {"electrons": 0.355, "holes": 1.087}, "r2scan_gap_at_one_k_point_ev": 1.763, "largest_force_left_ev_angstrom": 0.246, "structure_from_learned_potential": {"lattice_angstrom": [[9.228, 5.328, 0.0], [-9.228, 5.328, 0.0], [0.0, 0.0, 45.637]], "sites_fractional": [["Si", 0.0067, 0.5126, 0.6023], ["Si", 0.17, 0.8393, 0.6006], ["Si", 0.0023, 0.0037, 0.5925], ["Si", 0.1626, 0.3315, 0.6011], ["Si", 0.338, 0.6709, 0.6005], ["Si", 0.3355, 0.1677, 0.6023], ["Si", 0.5005, 0.5029, 0.6018], ["Si", 0.6786, 0.8451, 0.6009], ["Si", 0.5041, 0.0045, 0.6022], ["Si", 0.6658, 0.3341, 0.6021], ["Si", 0.8279, 0.6649, 0.5994], ["Si", 0.8353, 0.1776, 0.6004], ["C", 0.1719, 0.6746, 0.5867], ["C", 0.3361, 0.0036, 0.5874], ["C", 0.1713, 0.1684, 0.5861], ["C", 0.3329, 0.4999, 0.5876], ["C", 0.5067, 0.8392, 0.5874], ["C", 0.499, 0.3356, 0.5878], ["C", 0.6657, 0.6704, 0.5868], ["C", 0.8392, 0.0104, 0.5854], ["C", 0.6664, 0.1695, 0.5866], ["C", 0.8339, 0.5017, 0.5872], ["C", 0.9987, 0.833, 0.5867], ["C", 0.0026, 0.3425, 0.587], ["Si", 0.1676, 0.6678, 0.5456], ["Si", 0.3345, 0.0008, 0.5458], ["Si", 0.1685, 0.1678, 0.5445], ["Si", 0.3332, 0.4999, 0.5459], ["Si", 0.5011, 0.8346, 0.5459], ["Si", 0.4997, 0.3335, 0.5461], ["Si", 0.6654, 0.6664, 0.5455], ["Si", 0.8334, 0.0018, 0.5442], ["Si", 0.6663, 0.1672, 0.5457], ["Si", 0.833, 0.4993, 0.5458], ["Si", 0.9998, 0.8322, 0.5445], ["Si", 0.0004, 0.3358, 0.5458], ["C", 0.1667, 0.5, 0.5316], ["C", 0.3333, 0.8333, 0.5316], ["C", 0.1667, 1.0, 0.5316], ["C", 0.3333, 0.3333, 0.5316], ["C", 0.5, 0.6667, 0.5316], ["C", 0.5, 0.1667, 0.5316], ["C", 0.6667, 0.5, 0.5316], ["C", 0.8333, 0.8333, 0.5316], ["C", 0.6667, 1.0, 0.5316], ["C", 0.8333, 0.3333, 0.5316], ["C", 0.0, 0.6667, 0.5316], ["C", 0.0, 0.1667, 0.5316], ["Si", 0.1667, 0.5, 0.4901], ["Si", 0.3333, 0.8333, 0.4901], ["Si", 0.1667, 1.0, 0.4901], ["Si", 0.3333, 0.3333, 0.4901], ["Si", 0.5, 0.6667, 0.4901], ["Si", 0.5, 0.1667, 0.4901], ["Si", 0.6667, 0.5, 0.4901], ["Si", 0.8333, 0.8333, 0.4901], ["Si", 0.6667, 1.0, 0.4901], ["Si", 0.8333, 0.3333, 0.4901], ["Si", 0.0, 0.6667, 0.4901], ["Si", 0.0, 0.1667, 0.4901], ["C", 0.1667, 0.6667, 0.4763], ["C", 0.3333, 0.0, 0.4763], ["C", 0.1667, 0.1667, 0.4763], ["C", 0.3333, 0.5, 0.4763], ["C", 0.5, 0.8333, 0.4763], ["C", 0.5, 0.3333, 0.4763], ["C", 0.6667, 0.6667, 0.4763], ["C", 0.8333, 0.0, 0.4763], ["C", 0.6667, 0.1667, 0.4763], ["C", 0.8333, 0.5, 0.4763], ["C", 0.0, 0.8333, 0.4763], ["C", 0.0, 0.3333, 0.4763], ["Si", 0.1667, 0.6667, 0.435], ["Si", 0.3333, 0.0, 0.435], ["Si", 0.1667, 0.1667, 0.435], ["Si", 0.3333, 0.5, 0.435], ["Si", 0.5, 0.8333, 0.435], ["Si", 0.5, 0.3333, 0.435], ["Si", 0.6667, 0.6667, 0.435], ["Si", 0.8333, 0.0, 0.435], ["Si", 0.6667, 0.1667, 0.435], ["Si", 0.8333, 0.5, 0.435], ["Si", 0.0, 0.8333, 0.435], ["Si", 0.0, 0.3333, 0.435], ["C", 1.0, 0.5, 0.4213], ["C", 0.1667, 0.8333, 0.4213], ["C", 0.0, 0.0, 0.4213], ["C", 0.1667, 0.3333, 0.4213], ["C", 0.3333, 0.6667, 0.4213], ["C", 0.3333, 0.1667, 0.4213], ["C", 0.5, 0.5, 0.4213], ["C", 0.6667, 0.8333, 0.4213], ["C", 0.5, 1.0, 0.4213], ["C", 0.6667, 0.3333, 0.4213], ["C", 0.8333, 0.6667, 0.4213], ["C", 0.8333, 0.1667, 0.4213], ["Si", 1.0, 0.5, 0.3798], ["Si", 0.1667, 0.8333, 0.3798], ["Si", 0.0, 0.0, 0.3798], ["Si", 0.1667, 0.3333, 0.3798], ["Si", 0.3333, 0.6667, 0.3798], ["Si", 0.3333, 0.1667, 0.3798], ["Si", 0.5, 0.5, 0.3798], ["Si", 0.6667, 0.8333, 0.3798], ["Si", 0.5, 1.0, 0.3798], ["Si", 0.6667, 0.3333, 0.3798], ["Si", 0.8333, 0.6667, 0.3798], ["Si", 0.8333, 0.1667, 0.3798], ["C", 0.1667, 0.6667, 0.366], ["C", 0.3333, 0.0, 0.366], ["C", 0.1667, 0.1667, 0.366], ["C", 0.3333, 0.5, 0.366], ["C", 0.5, 0.8333, 0.366], ["C", 0.5, 0.3333, 0.366], ["C", 0.6667, 0.6667, 0.366], ["C", 0.8333, 0.0, 0.366], ["C", 0.6667, 0.1667, 0.366], ["C", 0.8333, 0.5, 0.366], ["C", 0.0, 0.8333, 0.366], ["C", 0.0, 0.3333, 0.366], ["H", 0.1667, 0.6667, 0.3425], ["H", 0.3333, 0.0, 0.3425], ["H", 0.1667, 0.1667, 0.3425], ["H", 0.3333, 0.5, 0.3425], ["H", 0.5, 0.8333, 0.3425], ["H", 0.5, 0.3333, 0.3425], ["H", 0.6667, 0.6667, 0.3425], ["H", 0.8333, 0.0, 0.3425], ["H", 0.6667, 0.1667, 0.3425], ["H", 0.8333, 0.5, 0.3425], ["H", 0.0, 0.8333, 0.3425], ["H", 0.0, 0.3333, 0.3425], ["Si", 0.9953, 0.5017, 0.9987], ["Si", 0.1585, 0.8298, 0.9999], ["Si", 0.9998, 0.0012, 0.9979], ["Si", 0.1634, 0.3378, 0.9991], ["Si", 0.3287, 0.6652, 0.0002], ["Si", 0.3307, 0.1693, 0.9995], ["Si", 0.4963, 0.5001, 0.9993], ["Si", 0.6628, 0.8331, 0.0079], ["Si", 0.4967, 0.0012, 1.0], ["Si", 0.6624, 0.3351, 0.9996], ["Si", 0.829, 0.6743, 0.9985], ["Si", 0.8305, 0.1702, 0.9979], ["C", 0.1639, 0.6662, 0.0137], ["C", 0.329, 0.0001, 0.0131], ["C", 0.1624, 0.1685, 0.0127], ["C", 0.331, 0.5003, 0.0137], ["C", 0.4959, 0.8336, 0.014], ["C", 0.4968, 0.335, 0.0138], ["C", 0.661, 0.6657, 0.0143], ["C", 0.8321, 0.0017, 0.012], ["C", 0.6647, 0.1681, 0.0131], ["C", 0.8294, 0.5042, 0.0126], ["C", 0.9963, 0.8366, 0.0137], ["C", 0.9961, 0.3341, 0.013], ["Si", 0.1657, 0.666, 0.0549], ["Si", 0.3325, 0.0004, 0.0547], ["Si", 0.166, 0.1667, 0.0546], ["Si", 0.3323, 0.4992, 0.055], ["Si", 0.4985, 0.8331, 0.0561], ["Si", 0.4992, 0.3334, 0.055], ["Si", 0.6657, 0.6653, 0.056], ["Si", 0.8344, 0.0012, 0.0554], ["Si", 0.6668, 0.1679, 0.0547], ["Si", 0.833, 0.5009, 0.0544], ["Si", 0.9998, 0.8342, 0.0549], ["Si", 0.9993, 0.3338, 0.0546], ["C", 0.1667, 0.5, 0.0688], ["C", 0.3333, 0.8333, 0.0688], ["C", 0.1667, 1.0, 0.0688], ["C", 0.3333, 0.3333, 0.0688], ["C", 0.5, 0.6667, 0.0688], ["C", 0.5, 0.1667, 0.0688], ["C", 0.6667, 0.5, 0.0688], ["C", 0.8333, 0.8333, 0.0688], ["C", 0.6667, 1.0, 0.0688], ["C", 0.8333, 0.3333, 0.0688], ["C", 0.0, 0.6667, 0.0688], ["C", 0.0, 0.1667, 0.0688], ["Si", 0.1667, 0.5, 0.1103], ["Si", 0.3333, 0.8333, 0.1103], ["Si", 0.1667, 1.0, 0.1103], ["Si", 0.3333, 0.3333, 0.1103], ["Si", 0.5, 0.6667, 0.1103], ["Si", 0.5, 0.1667, 0.1103], ["Si", 0.6667, 0.5, 0.1103], ["Si", 0.8333, 0.8333, 0.1103], ["Si", 0.6667, 1.0, 0.1103], ["Si", 0.8333, 0.3333, 0.1103], ["Si", 0.0, 0.6667, 0.1103], ["Si", 0.0, 0.1667, 0.1103], ["C", 0.1667, 0.6667, 0.1242], ["C", 0.3333, 0.0, 0.1242], ["C", 0.1667, 0.1667, 0.1242], ["C", 0.3333, 0.5, 0.1242], ["C", 0.5, 0.8333, 0.1242], ["C", 0.5, 0.3333, 0.1242], ["C", 0.6667, 0.6667, 0.1242], ["C", 0.8333, 0.0, 0.1242], ["C", 0.6667, 0.1667, 0.1242], ["C", 0.8333, 0.5, 0.1242], ["C", 0.0, 0.8333, 0.1242], ["C", 0.0, 0.3333, 0.1242], ["Si", 0.1667, 0.6667, 0.1655], ["Si", 0.3333, 0.0, 0.1655], ["Si", 0.1667, 0.1667, 0.1655], ["Si", 0.3333, 0.5, 0.1655], ["Si", 0.5, 0.8333, 0.1655], ["Si", 0.5, 0.3333, 0.1655], ["Si", 0.6667, 0.6667, 0.1655], ["Si", 0.8333, 0.0, 0.1655], ["Si", 0.6667, 0.1667, 0.1655], ["Si", 0.8333, 0.5, 0.1655], ["Si", 0.0, 0.8333, 0.1655], ["Si", 0.0, 0.3333, 0.1655], ["C", 1.0, 0.5, 0.1792], ["C", 0.1667, 0.8333, 0.1792], ["C", 0.0, 0.0, 0.1792], ["C", 0.1667, 0.3333, 0.1792], ["C", 0.3333, 0.6667, 0.1792], ["C", 0.3333, 0.1667, 0.1792], ["C", 0.5, 0.5, 0.1792], ["C", 0.6667, 0.8333, 0.1792], ["C", 0.5, 1.0, 0.1792], ["C", 0.6667, 0.3333, 0.1792], ["C", 0.8333, 0.6667, 0.1792], ["C", 0.8333, 0.1667, 0.1792], ["Si", 1.0, 0.5, 0.2207], ["Si", 0.1667, 0.8333, 0.2207], ["Si", 0.0, 0.0, 0.2207], ["Si", 0.1667, 0.3333, 0.2207], ["Si", 0.3333, 0.6667, 0.2207], ["Si", 0.3333, 0.1667, 0.2207], ["Si", 0.5, 0.5, 0.2207], ["Si", 0.6667, 0.8333, 0.2207], ["Si", 0.5, 1.0, 0.2207], ["Si", 0.6667, 0.3333, 0.2207], ["Si", 0.8333, 0.6667, 0.2207], ["Si", 0.8333, 0.1667, 0.2207], ["C", 0.1667, 0.6667, 0.2345], ["C", 0.3333, 0.0, 0.2345], ["C", 0.1667, 0.1667, 0.2345], ["C", 0.3333, 0.5, 0.2345], ["C", 0.5, 0.8333, 0.2345], ["C", 0.5, 0.3333, 0.2345], ["C", 0.6667, 0.6667, 0.2345], ["C", 0.8333, 0.0, 0.2345], ["C", 0.6667, 0.1667, 0.2345], ["C", 0.8333, 0.5, 0.2345], ["C", 0.0, 0.8333, 0.2345], ["C", 0.0, 0.3333, 0.2345], ["H", 0.1667, 0.6667, 0.2579], ["H", 0.3333, 0.0, 0.2579], ["H", 0.1667, 0.1667, 0.2579], ["H", 0.3333, 0.5, 0.2579], ["H", 0.5, 0.8333, 0.2579], ["H", 0.5, 0.3333, 0.2579], ["H", 0.6667, 0.6667, 0.2579], ["H", 0.8333, 0.0, 0.2579], ["H", 0.6667, 0.1667, 0.2579], ["H", 0.8333, 0.5, 0.2579], ["H", 0.0, 0.8333, 0.2579], ["H", 0.0, 0.3333, 0.2579], ["O", 0.4698, 0.4741, 0.8566], ["O", 0.67, 0.2046, 0.6934], ["O", 0.6997, 0.1039, 0.781], ["Ti", 0.1022, 0.5552, 0.8183], ["Ca", 0.2442, 0.3044, 0.8687], ["Ti", 0.1866, 0.2034, 0.942], ["O", 0.0573, 0.8192, 0.6872], ["O", 0.1345, 0.1158, 0.6883], ["Ca", 0.2371, 0.8585, 0.7358], ["O", 0.1568, 0.8486, 0.6366], ["N", 0.325, 0.3003, 0.8076], ["O", 0.6557, 0.4638, 0.9114], ["Ca", 0.7873, 0.2689, 0.8207], ["Ca", 0.0553, 0.8462, 0.8596], ["N", 0.3154, 0.6108, 0.8259], ["O", 0.3392, 0.6614, 0.9644], ["O", 0.4981, 0.0095, 0.6381], ["Ti", 0.4179, 0.0683, 0.8787], ["Ti", 0.6853, 0.9552, 0.8676], ["N", 0.3301, 0.1787, 0.9616], ["O", 0.4442, 0.9102, 0.8112], ["O", 0.943, 0.5144, 0.8988], ["O", 0.6272, 0.5372, 0.8104], ["N", 0.4989, 0.5018, 0.961], ["Ca", 0.0947, 0.257, 0.7937], ["O", 0.5897, 0.4535, 0.7452], ["O", 0.5387, 0.1801, 0.7446], ["Ca", 0.9712, 0.3458, 0.9304], ["Ca", 0.7225, 0.9173, 0.8007], ["Ca", 0.9317, 0.0759, 0.659], ["O", 0.8213, 0.6648, 0.6358], ["O", 0.8343, 0.1796, 0.6354], ["O", 0.8295, 0.8407, 0.7695], ["Ti", 0.3505, 0.5234, 0.9417], ["N", 0.1719, 0.3511, 0.9603], ["O", 0.8303, 0.1663, 0.9624], ["Ca", 0.8791, 0.3487, 0.6687], ["Ti", 0.5324, 0.1731, 0.6645], ["Ca", 0.9544, 0.6592, 0.9356], ["N", 0.35, 0.0088, 0.6886], ["O", 0.6436, 0.3291, 0.9637], ["O", 0.0076, 0.0174, 0.9611], ["Ti", 0.48, 0.6025, 0.8251], ["Ti", 0.2038, 0.0019, 0.67], ["Ca", 0.3617, 0.252, 0.7543], ["N", 0.0872, 0.0983, 0.753], ["O", 0.2888, 0.0228, 0.7767], ["O", 0.3267, 0.1569, 0.6387], ["O", 0.8168, 0.6989, 0.9643], ["O", 0.3378, 0.1538, 0.8562], ["N", 0.6512, 0.3229, 0.639], ["O", 0.1876, 0.6424, 0.7785], ["Ti", 0.2848, 0.1146, 0.814], ["Ti", 0.0113, 0.5005, 0.7545], ["O", 0.7192, 0.8729, 0.6352], ["O", 0.6114, 0.7743, 0.848], ["Ca", 0.3048, 0.3409, 0.6701], ["O", 0.0408, 0.3705, 0.8297], ["O", 0.6976, 0.3815, 0.8528], ["O", 0.0163, 0.7704, 0.7556], ["O", 0.9238, 0.8118, 0.9016], ["Ti", 0.9093, 0.9494, 0.9208], ["Ti", 0.0578, 0.1901, 0.7228], ["O", 0.336, 0.3379, 0.9171], ["Ca", 0.2826, 0.7698, 0.6696], ["Ti", 0.5385, 0.3718, 0.83], ["Ti", 0.0319, 0.9296, 0.7766], ["Ca", 0.3135, 0.7284, 0.871], ["O", 0.927, 0.4879, 0.7939], ["O", 0.1196, 0.6108, 0.7206], ["O", 0.5095, 0.5114, 0.6383], ["O", 0.8289, 0.5254, 0.6835], ["Ti", 0.7604, 0.3891, 0.8906], ["Ti", 0.1955, 0.4868, 0.7134], ["Ti", 0.965, 0.6653, 0.6592], ["O", 0.5183, 0.6926, 0.7851], ["O", 0.7764, 0.232, 0.8979], ["N", 0.738, 0.9216, 0.9053], ["Ca", 0.678, 0.0684, 0.7313], ["N", 0.0743, 0.9918, 0.8163], ["N", 0.0513, 0.3556, 0.7474], ["O", 0.4918, 0.984, 0.965], ["O", 0.2563, 0.9074, 0.8905], ["O", 0.38, 0.6074, 0.9058], ["O", 0.3678, 0.6431, 0.6984], ["O", 0.5202, 0.969, 0.8735], ["O", 0.4884, 0.1674, 0.9116], ["Ca", 0.5124, 0.6047, 0.7334], ["O", 0.1394, 0.8153, 0.9648], ["O", 0.8253, 0.4307, 0.739], ["N", 0.6676, 0.6552, 0.6925], ["O", 0.106, 0.6786, 0.845], ["O", 0.523, 0.3407, 0.6886], ["Ca", 0.542, 0.7228, 0.6628], ["O", 0.1449, 0.2933, 0.6351], ["Ti", 0.6449, 0.3448, 0.7235], ["Ca", 0.6121, 0.6417, 0.8931], ["Ca", 0.7901, 0.5888, 0.7751], ["Ti", 0.5121, 0.3498, 0.9398], ["O", 0.0591, 0.128, 0.9074], ["Ca", 0.3133, 0.9727, 0.9399], ["Ti", 0.3832, 0.756, 0.7874], ["O", 0.8012, 0.0714, 0.8403], ["O", 0.4496, 0.8771, 0.7541], ["O", 0.0835, 0.3494, 0.688], ["O", 0.2942, 0.3842, 0.7242], ["O", 0.9892, 0.5013, 0.9635], ["O", 0.8709, 0.0549, 0.7096], ["Ca", 0.65, 0.0631, 0.9302], ["Ca", 0.8883, 0.8313, 0.7179], ["N", 0.0204, 0.5523, 0.6391], ["Ti", 0.5068, 0.0704, 0.7833], ["Ti", 0.6568, 0.5168, 0.6683], ["N", 0.5256, 0.2084, 0.8092], ["O", 0.3479, 0.6751, 0.6355]]}, "structure_after_r2scan": {"lattice_angstrom": [[9.228, 5.328, 0.0], [-9.228, 5.328, 0.0], [0.0, 0.0, 45.637]], "sites_fractional": [["Si", 0.0055, 0.5058, 0.6026], ["Si", 0.1685, 0.8332, 0.6006], ["Si", 0.0016, 0.0002, 0.5914], ["Si", 0.1641, 0.3297, 0.6017], ["Si", 0.3384, 0.6684, 0.6007], ["Si", 0.3343, 0.1606, 0.6029], ["Si", 0.4989, 0.497, 0.6023], ["Si", 0.6756, 0.8386, 0.6013], ["Si", 0.5043, 0.0001, 0.6012], ["Si", 0.6648, 0.3286, 0.6028], ["Si", 0.8262, 0.661, 0.5995], ["Si", 0.8355, 0.1723, 0.6008], ["C", 0.1705, 0.6693, 0.587], ["C", 0.3347, 0.9984, 0.5875], ["C", 0.171, 0.1651, 0.5867], ["C", 0.3332, 0.4975, 0.5878], ["C", 0.5062, 0.8354, 0.5872], ["C", 0.4979, 0.3303, 0.5884], ["C", 0.664, 0.6655, 0.5871], ["C", 0.837, 0.0047, 0.5858], ["C", 0.6676, 0.1664, 0.5866], ["C", 0.8333, 0.498, 0.5876], ["C", 0.9979, 0.8296, 0.5868], ["C", 0.0024, 0.3373, 0.5873], ["Si", 0.1676, 0.6669, 0.5457], ["Si", 0.3343, 0.9998, 0.5459], ["Si", 0.1685, 0.1673, 0.5447], ["Si", 0.3333, 0.4996, 0.5462], ["Si", 0.5012, 0.8337, 0.5459], ["Si", 0.4995, 0.3323, 0.5464], ["Si", 0.6648, 0.6654, 0.5457], ["Si", 0.833, 0.001, 0.5443], ["Si", 0.6668, 0.1672, 0.5458], ["Si", 0.8326, 0.4983, 0.5461], ["Si", 0.9995, 0.8318, 0.5444], ["Si", 0.0004, 0.3352, 0.546], ["C", 0.1667, 0.5, 0.5316], ["C", 0.3333, 0.8333, 0.5316], ["C", 0.1667, 1.0, 0.5316], ["C", 0.3333, 0.3333, 0.5316], ["C", 0.5, 0.6667, 0.5316], ["C", 0.5, 0.1667, 0.5316], ["C", 0.6667, 0.5, 0.5316], ["C", 0.8333, 0.8333, 0.5316], ["C", 0.6667, 1.0, 0.5316], ["C", 0.8333, 0.3333, 0.5316], ["C", 0.0, 0.6667, 0.5316], ["C", 0.0, 0.1667, 0.5316], ["Si", 0.1667, 0.5, 0.4901], ["Si", 0.3333, 0.8333, 0.4901], ["Si", 0.1667, 1.0, 0.4901], ["Si", 0.3333, 0.3333, 0.4901], ["Si", 0.5, 0.6667, 0.4901], ["Si", 0.5, 0.1667, 0.4901], ["Si", 0.6667, 0.5, 0.4901], ["Si", 0.8333, 0.8333, 0.4901], ["Si", 0.6667, 1.0, 0.4901], ["Si", 0.8333, 0.3333, 0.4901], ["Si", 0.0, 0.6667, 0.4901], ["Si", 0.0, 0.1667, 0.4901], ["C", 0.1667, 0.6667, 0.4763], ["C", 0.3333, 0.0, 0.4763], ["C", 0.1667, 0.1667, 0.4763], ["C", 0.3333, 0.5, 0.4763], ["C", 0.5, 0.8333, 0.4763], ["C", 0.5, 0.3333, 0.4763], ["C", 0.6667, 0.6667, 0.4763], ["C", 0.8333, 0.0, 0.4763], ["C", 0.6667, 0.1667, 0.4763], ["C", 0.8333, 0.5, 0.4763], ["C", 0.0, 0.8333, 0.4763], ["C", 0.0, 0.3333, 0.4763], ["Si", 0.1667, 0.6667, 0.435], ["Si", 0.3333, 0.0, 0.435], ["Si", 0.1667, 0.1667, 0.435], ["Si", 0.3333, 0.5, 0.435], ["Si", 0.5, 0.8333, 0.435], ["Si", 0.5, 0.3333, 0.435], ["Si", 0.6667, 0.6667, 0.435], ["Si", 0.8333, 0.0, 0.435], ["Si", 0.6667, 0.1667, 0.435], ["Si", 0.8333, 0.5, 0.435], ["Si", 0.0, 0.8333, 0.435], ["Si", 0.0, 0.3333, 0.435], ["C", 1.0, 0.5, 0.4213], ["C", 0.1667, 0.8333, 0.4213], ["C", 0.0, 0.0, 0.4213], ["C", 0.1667, 0.3333, 0.4213], ["C", 0.3333, 0.6667, 0.4213], ["C", 0.3333, 0.1667, 0.4213], ["C", 0.5, 0.5, 0.4213], ["C", 0.6667, 0.8333, 0.4213], ["C", 0.5, 1.0, 0.4213], ["C", 0.6667, 0.3333, 0.4213], ["C", 0.8333, 0.6667, 0.4213], ["C", 0.8333, 0.1667, 0.4213], ["Si", 1.0, 0.5, 0.3798], ["Si", 0.1667, 0.8333, 0.3798], ["Si", 0.0, 0.0, 0.3798], ["Si", 0.1667, 0.3333, 0.3798], ["Si", 0.3333, 0.6667, 0.3798], ["Si", 0.3333, 0.1667, 0.3798], ["Si", 0.5, 0.5, 0.3798], ["Si", 0.6667, 0.8333, 0.3798], ["Si", 0.5, 1.0, 0.3798], ["Si", 0.6667, 0.3333, 0.3798], ["Si", 0.8333, 0.6667, 0.3798], ["Si", 0.8333, 0.1667, 0.3798], ["C", 0.1667, 0.6667, 0.366], ["C", 0.3333, 0.0, 0.366], ["C", 0.1667, 0.1667, 0.366], ["C", 0.3333, 0.5, 0.366], ["C", 0.5, 0.8333, 0.366], ["C", 0.5, 0.3333, 0.366], ["C", 0.6667, 0.6667, 0.366], ["C", 0.8333, 0.0, 0.366], ["C", 0.6667, 0.1667, 0.366], ["C", 0.8333, 0.5, 0.366], ["C", 0.0, 0.8333, 0.366], ["C", 0.0, 0.3333, 0.366], ["H", 0.1667, 0.6667, 0.3425], ["H", 0.3333, 0.0, 0.3425], ["H", 0.1667, 0.1667, 0.3425], ["H", 0.3333, 0.5, 0.3425], ["H", 0.5, 0.8333, 0.3425], ["H", 0.5, 0.3333, 0.3425], ["H", 0.6667, 0.6667, 0.3425], ["H", 0.8333, 0.0, 0.3425], ["H", 0.6667, 0.1667, 0.3425], ["H", 0.8333, 0.5, 0.3425], ["H", 0.0, 0.8333, 0.3425], ["H", 0.0, 0.3333, 0.3425], ["Si", 0.9972, 0.4991, 0.9987], ["Si", 0.1628, 0.8288, 0.9994], ["Si", 0.0024, 0.0001, 0.9989], ["Si", 0.1664, 0.3364, 0.9999], ["Si", 0.331, 0.6641, 0.0003], ["Si", 0.3331, 0.165, 0.9991], ["Si", 0.4989, 0.4992, 0.9997], ["Si", 0.6648, 0.8321, 0.0075], ["Si", 0.4976, 0.9996, 0.998], ["Si", 0.6649, 0.3336, 0.9999], ["Si", 0.8323, 0.6741, 0.9985], ["Si", 0.8289, 0.1646, 0.9981], ["C", 0.1654, 0.6642, 0.0136], ["C", 0.3315, 0.9978, 0.013], ["C", 0.1661, 0.1675, 0.0131], ["C", 0.3335, 0.5, 0.0142], ["C", 0.4981, 0.8335, 0.0135], ["C", 0.4985, 0.3329, 0.0138], ["C", 0.6638, 0.6652, 0.0142], ["C", 0.8339, 0.9997, 0.0128], ["C", 0.6648, 0.1657, 0.0129], ["C", 0.8317, 0.5033, 0.0126], ["C", 0.9997, 0.8352, 0.0137], ["C", 0.9966, 0.3312, 0.0129], ["Si", 0.1659, 0.6656, 0.0548], ["Si", 0.3331, 0.0001, 0.0545], ["Si", 0.1668, 0.1665, 0.0547], ["Si", 0.3328, 0.4993, 0.0552], ["Si", 0.499, 0.8334, 0.0557], ["Si", 0.4991, 0.3328, 0.055], ["Si", 0.666, 0.6655, 0.0559], ["Si", 0.8343, 0.0005, 0.0555], ["Si", 0.6663, 0.1669, 0.0545], ["Si", 0.8335, 0.5009, 0.0543], ["Si", 0.0005, 0.8338, 0.0547], ["Si", 0.9991, 0.3331, 0.0545], ["C", 0.1667, 0.5, 0.0688], ["C", 0.3333, 0.8333, 0.0688], ["C", 0.1667, 1.0, 0.0688], ["C", 0.3333, 0.3333, 0.0688], ["C", 0.5, 0.6667, 0.0688], ["C", 0.5, 0.1667, 0.0688], ["C", 0.6667, 0.5, 0.0688], ["C", 0.8333, 0.8333, 0.0688], ["C", 0.6667, 1.0, 0.0688], ["C", 0.8333, 0.3333, 0.0688], ["C", 0.0, 0.6667, 0.0688], ["C", 0.0, 0.1667, 0.0688], ["Si", 0.1667, 0.5, 0.1103], ["Si", 0.3333, 0.8333, 0.1103], ["Si", 0.1667, 1.0, 0.1103], ["Si", 0.3333, 0.3333, 0.1103], ["Si", 0.5, 0.6667, 0.1103], ["Si", 0.5, 0.1667, 0.1103], ["Si", 0.6667, 0.5, 0.1103], ["Si", 0.8333, 0.8333, 0.1103], ["Si", 0.6667, 1.0, 0.1103], ["Si", 0.8333, 0.3333, 0.1103], ["Si", 0.0, 0.6667, 0.1103], ["Si", 0.0, 0.1667, 0.1103], ["C", 0.1667, 0.6667, 0.1242], ["C", 0.3333, 0.0, 0.1242], ["C", 0.1667, 0.1667, 0.1242], ["C", 0.3333, 0.5, 0.1242], ["C", 0.5, 0.8333, 0.1242], ["C", 0.5, 0.3333, 0.1242], ["C", 0.6667, 0.6667, 0.1242], ["C", 0.8333, 0.0, 0.1242], ["C", 0.6667, 0.1667, 0.1242], ["C", 0.8333, 0.5, 0.1242], ["C", 0.0, 0.8333, 0.1242], ["C", 0.0, 0.3333, 0.1242], ["Si", 0.1667, 0.6667, 0.1655], ["Si", 0.3333, 0.0, 0.1655], ["Si", 0.1667, 0.1667, 0.1655], ["Si", 0.3333, 0.5, 0.1655], ["Si", 0.5, 0.8333, 0.1655], ["Si", 0.5, 0.3333, 0.1655], ["Si", 0.6667, 0.6667, 0.1655], ["Si", 0.8333, 0.0, 0.1655], ["Si", 0.6667, 0.1667, 0.1655], ["Si", 0.8333, 0.5, 0.1655], ["Si", 0.0, 0.8333, 0.1655], ["Si", 0.0, 0.3333, 0.1655], ["C", 1.0, 0.5, 0.1792], ["C", 0.1667, 0.8333, 0.1792], ["C", 0.0, 0.0, 0.1792], ["C", 0.1667, 0.3333, 0.1792], ["C", 0.3333, 0.6667, 0.1792], ["C", 0.3333, 0.1667, 0.1792], ["C", 0.5, 0.5, 0.1792], ["C", 0.6667, 0.8333, 0.1792], ["C", 0.5, 1.0, 0.1792], ["C", 0.6667, 0.3333, 0.1792], ["C", 0.8333, 0.6667, 0.1792], ["C", 0.8333, 0.1667, 0.1792], ["Si", 1.0, 0.5, 0.2207], ["Si", 0.1667, 0.8333, 0.2207], ["Si", 0.0, 0.0, 0.2207], ["Si", 0.1667, 0.3333, 0.2207], ["Si", 0.3333, 0.6667, 0.2207], ["Si", 0.3333, 0.1667, 0.2207], ["Si", 0.5, 0.5, 0.2207], ["Si", 0.6667, 0.8333, 0.2207], ["Si", 0.5, 1.0, 0.2207], ["Si", 0.6667, 0.3333, 0.2207], ["Si", 0.8333, 0.6667, 0.2207], ["Si", 0.8333, 0.1667, 0.2207], ["C", 0.1667, 0.6667, 0.2345], ["C", 0.3333, 0.0, 0.2345], ["C", 0.1667, 0.1667, 0.2345], ["C", 0.3333, 0.5, 0.2345], ["C", 0.5, 0.8333, 0.2345], ["C", 0.5, 0.3333, 0.2345], ["C", 0.6667, 0.6667, 0.2345], ["C", 0.8333, 0.0, 0.2345], ["C", 0.6667, 0.1667, 0.2345], ["C", 0.8333, 0.5, 0.2345], ["C", 0.0, 0.8333, 0.2345], ["C", 0.0, 0.3333, 0.2345], ["H", 0.1667, 0.6667, 0.2579], ["H", 0.3333, 0.0, 0.2579], ["H", 0.1667, 0.1667, 0.2579], ["H", 0.3333, 0.5, 0.2579], ["H", 0.5, 0.8333, 0.2579], ["H", 0.5, 0.3333, 0.2579], ["H", 0.6667, 0.6667, 0.2579], ["H", 0.8333, 0.0, 0.2579], ["H", 0.6667, 0.1667, 0.2579], ["H", 0.8333, 0.5, 0.2579], ["H", 0.0, 0.8333, 0.2579], ["H", 0.0, 0.3333, 0.2579], ["O", 0.4579, 0.4289, 0.8562], ["O", 0.6589, 0.1739, 0.6942], ["O", 0.6802, 0.0568, 0.7829], ["Ti", 0.0993, 0.4924, 0.82], ["Ca", 0.2214, 0.2769, 0.8684], ["Ti", 0.1943, 0.2041, 0.9425], ["O", 0.0613, 0.7821, 0.6892], ["O", 0.1179, 0.0728, 0.6889], ["Ca", 0.2225, 0.8067, 0.7362], ["O", 0.1464, 0.8311, 0.6366], ["N", 0.3029, 0.2286, 0.8079], ["O", 0.6402, 0.4434, 0.9111], ["Ca", 0.7717, 0.2097, 0.8248], ["Ca", 0.0542, 0.7729, 0.8644], ["N", 0.311, 0.546, 0.8237], ["O", 0.343, 0.6588, 0.9646], ["O", 0.5046, 0.0074, 0.637], ["Ti", 0.449, 0.0611, 0.8719], ["Ti", 0.7106, 0.9163, 0.8644], ["N", 0.3346, 0.1694, 0.961], ["O", 0.4385, 0.8391, 0.8117], ["O", 0.9155, 0.5516, 0.8903], ["O", 0.5997, 0.4611, 0.8097], ["N", 0.5015, 0.4994, 0.9614], ["Ca", 0.0542, 0.1683, 0.7997], ["O", 0.5673, 0.4022, 0.7471], ["O", 0.5212, 0.1317, 0.7484], ["Ca", 0.9777, 0.3255, 0.9342], ["Ca", 0.6988, 0.8631, 0.7974], ["Ca", 0.9158, 0.0553, 0.6622], ["O", 0.8184, 0.6591, 0.636], ["O", 0.8373, 0.1703, 0.6358], ["O", 0.8164, 0.7745, 0.7733], ["Ti", 0.3532, 0.5215, 0.942], ["N", 0.1792, 0.3494, 0.9616], ["O", 0.8232, 0.1495, 0.9628], ["Ca", 0.8688, 0.3322, 0.6696], ["Ti", 0.5278, 0.153, 0.6636], ["Ca", 0.9597, 0.6515, 0.9368], ["N", 0.3473, 0.9739, 0.6893], ["O", 0.649, 0.3303, 0.9641], ["O", 0.014, 0.0193, 0.9624], ["Ti", 0.4815, 0.5533, 0.8233], ["Ti", 0.2023, 0.9699, 0.671], ["Ca", 0.3366, 0.1925, 0.7566], ["N", 0.0674, 0.0308, 0.7553], ["O", 0.2781, 0.9627, 0.7796], ["O", 0.3249, 0.1401, 0.6397], ["O", 0.8241, 0.699, 0.964], ["O", 0.3256, 0.1316, 0.8595], ["N", 0.6507, 0.3137, 0.6401], ["O", 0.1721, 0.5776, 0.7793], ["Ti", 0.2629, 0.0465, 0.818], ["Ti", 0.9897, 0.4365, 0.7571], ["O", 0.7113, 0.8604, 0.636], ["O", 0.5999, 0.7291, 0.8465], ["Ca", 0.2963, 0.3101, 0.6707], ["O", 0.0417, 0.3137, 0.8356], ["O", 0.6626, 0.3126, 0.8546], ["O", 0.0055, 0.7098, 0.7577], ["O", 0.0301, 0.8621, 0.9091], ["Ti", 0.9353, 0.9464, 0.9221], ["Ti", 0.039, 0.1291, 0.7257], ["O", 0.3394, 0.3359, 0.9175], ["Ca", 0.2399, 0.6968, 0.6719], ["Ti", 0.4997, 0.3035, 0.8319], ["Ti", 0.0162, 0.8627, 0.7793], ["Ca", 0.3592, 0.7257, 0.8614], ["O", 0.9147, 0.4229, 0.7974], ["O", 0.1005, 0.5498, 0.7228], ["O", 0.5068, 0.4982, 0.6389], ["O", 0.826, 0.5147, 0.6838], ["Ti", 0.7519, 0.3812, 0.8902], ["Ti", 0.1656, 0.4208, 0.7142], ["Ti", 0.9576, 0.649, 0.6582], ["O", 0.5091, 0.6336, 0.7826], ["O", 0.8035, 0.2547, 0.9025], ["N", 0.7603, 0.8812, 0.9021], ["Ca", 0.6679, 0.0342, 0.7322], ["N", 0.0594, 0.919, 0.8194], ["N", 0.0219, 0.287, 0.7501], ["O", 0.4919, 0.9848, 0.9629], ["O", 0.2984, 0.8851, 0.8819], ["O", 0.3807, 0.6004, 0.9056], ["O", 0.3339, 0.5645, 0.6954], ["O", 0.5806, 0.9764, 0.871], ["O", 0.5013, 0.1423, 0.9074], ["Ca", 0.4879, 0.5456, 0.732], ["O", 0.1499, 0.8145, 0.9644], ["O", 0.804, 0.3789, 0.741], ["N", 0.6529, 0.6266, 0.694], ["O", 0.1246, 0.6285, 0.8449], ["O", 0.515, 0.313, 0.6897], ["Ca", 0.5345, 0.7036, 0.6637], ["O", 0.154, 0.2972, 0.6358], ["Ti", 0.6219, 0.294, 0.7254], ["Ca", 0.5871, 0.6034, 0.8922], ["Ca", 0.7732, 0.5305, 0.7763], ["Ti", 0.5117, 0.3436, 0.9417], ["O", 0.0556, 0.1392, 0.9102], ["Ca", 0.3068, 0.9584, 0.9333], ["Ti", 0.3678, 0.6883, 0.786], ["O", 0.8253, 0.0211, 0.8349], ["O", 0.4351, 0.8204, 0.7544], ["O", 0.0442, 0.2845, 0.6897], ["O", 0.2626, 0.3191, 0.7259], ["O", 0.9924, 0.4945, 0.9634], ["O", 0.8502, 0.9971, 0.7128], ["Ca", 0.6524, 0.0483, 0.9262], ["Ca", 0.8755, 0.7788, 0.719], ["N", 0.017, 0.5346, 0.6401], ["Ti", 0.4839, 0.0073, 0.7871], ["Ti", 0.6473, 0.492, 0.6694], ["N", 0.4882, 0.1109, 0.8205], ["O", 0.3515, 0.6763, 0.6357]]}, "definitions": "The barrier for holes is the channel's valence edge less the insulator's, and that for electrons is the insulator's conduction edge less the channel's. By our own rule, the glass's valence edge passes over one filled level for every 20 anions, which in oxides usually puts it 0.2 to 0.7 eV under the highest, and with nitrogen can put it further. Its conduction edge passes over up to as many empty levels that are spread over fewer than ten atoms.", "run_times": ["r²SCAN and HSE06 on the channel's crystal (8 atoms): 8 s on 16 vCPUs (Intel Xeon).", "melt, quench and vibrations of the glass with PET-MAD, 6 runs (109 atoms): 1,620 to 3,304 s each on 4 vCPUs (AMD EPYC).", "r²SCAN relaxation of the glass in the DFT code, 6 runs (109 atoms): 229 to 858 s each on 16 vCPUs (Intel Xeon).", "levels of the glass in the DFT code, once with HSE06 and twice with dielectric-dependent PBE0, 6 runs (109 atoms): 409 to 822 s each on 16 vCPUs (Intel Xeon).", "melt and quench of the insulator on the channel with PET-MAD, 10 runs (283 atoms): 1,119 to 1,711 s each on 16 vCPUs (AMD EPYC).", "r²SCAN relaxation of the stack in the DFT code, 10 runs (379 atoms): 227 to 653 s each on 16 vCPUs (Intel Xeon)."]}